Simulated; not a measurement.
{"material": "amorphous SiO₂/largely crystalline HfO₂ with an oxide layer of 75% Dy and 25% B", "family": "dipole layers between amorphous silica and largely crystalline hafnia", "design": {"dopant": "Dy", "codopant": "B", "share": 25}, "added_cations_1e14_per_cm2": {"B": 1.81, "Dy": 5.44}, "method": "Learned potentials made this structure. NEP89 quenched the two films, and PET-MAD relaxed them, and then, with every mass set to 25 u, melted the middle of the stack at 5000 K, held it at 3200 K for 4.5 ps, cooled it to 1400 K in 9 ps and then to 100 K, and relaxed it. r²SCAN in our DFT code at 500 eV (PAW, Γ point, dipole correction) then relaxed it for up to 12 steps, towards 0.12 eV/Å. Atoms tagged 0 stayed where the potentials put them, and those tagged 2 moved as one body. The undoped stacks' and crystalline oxides' values were calculated beforehand in our DFT code, with the same PAW files. A threshold shift is the vacuum step of a blank, which is the same stack with a layer of HfO₂, less this stack's. The learned potential is poor for open 4f shells, so it melted Y in place of Dy, and only the DFT relaxation tells the two apart. There Dy is trivalent, with its 4f electrons held in the core, so their levels are left out of the gap.", "check_against_measurements": "This method missed its check: for six elements, differences between mean shifts were 0.32 V off, where 0.25 was allowed and predicting no change gives 0.44. That supports a large change's direction, and not its size. The other quantities are unchecked. No measured shift was compared for B. Measured with Dy alone, in other stacks: about −0.25 V from a 1 nm cap, of which an unknown share reached the interface (Van Elshocht et al., Journal of Vacuum Science and Technology B 27, 209, 2009).", "limits": "There is no silicon channel, gate metal or fixed charge, and the layer was put at the interface by hand. The potentials have no explicit long-range electrostatics. PET-MAD's energies favour large dipoles more than r²SCAN's do, so it probably exaggerates differences between layers. The slab's free faces can set its gap. The melt's height is fixed by an assumed volume for each oxide, which the added thickness mostly repeats.", "note": "This is one small glass. Its step scatters from glass to glass by 0.6 to 1.2 V, depending on the layer, so only the mean of many is a prediction. A state's shares are as our DFT code divides it among the atoms, and another division would give other shares.", "caution": "Some of these results are doubtful; see the notes after them.", "zero_of_the_shifts": "The blank only adds HfO₂ to HfO₂, which should shift nothing, yet its vacuum step lies 0.26 ± 0.05 V from that of the stack with no layer, for an unknown cause. So the zero of these shifts is unsure by about that much, and those from the blank were mostly more negative than the measured ones. This layer's mean shift is negative from the blank and positive from the stack with no layer, so the calculation doesn't show which way it moves a threshold.", "threshold_shift_of_all_cells_V": {"mean": -0.259, "standard_error": 0.069, "cells": 128, "mean_from_the_stack_with_no_layer": 0.006}, "r2SCAN": {"vacuum_step_hafnia_less_silica_eV": -0.688, "slab_gap_eV": 4.294, "highest_filled_state_shares": {"O": 0.96, "Si": 0.0, "Hf": 0.04, "B": 0.0, "Dy": 0.0}, "lowest_empty_state_shares": {"O": 0.43, "Si": 0.0, "Hf": 0.57, "B": 0.0, "Dy": 0.0}, "threshold_shift_V": -0.837, "largest_force_left_eV_per_angstrom": 1.415, "dopants": {"B": {"effective_coordination_number": 2.96, "oxygen_bond_angstrom": 1.377, "share_of_its_oxygens_on_Si": 0.33, "share_of_its_oxygens_on_Hf": 0.5}, "Dy": {"effective_coordination_number": 5.31, "oxygen_bond_angstrom": 2.274, "share_of_its_oxygens_on_Si": 0.41, "share_of_its_oxygens_on_Hf": 0.66}}, "Si_O_Si_bridges": 41, "oxygens_on_one_Si": 14, "O_O_bonds": 0}, "structure_from_the_learned_potentials": {"cell_angstrom": [10.5, 10.5, 29.0], "elements": "O Si Si O O O Si O O O O Si O Si Si O Si Si O O O Si Si O O O O O O O O O Si O O O Si Si O O O Si O O O O Si O Si O Si O O O O Si O O Si Si O O Si Si O O Si O Si O O O Hf O O Hf O O Hf O O O Hf Hf Hf O O Hf O O Hf O O Hf O O O Hf O O O O O O Hf Hf O O O O O O O O O O O Hf Hf O O O O O O Hf Hf O O Hf O O Hf Hf Hf O O O O Hf O Hf Hf Hf B O Dy O Dy Dy O Dy O O Dy O O B O O O Dy O O", "tags": "11011110011110101111101110110111100101000000001100000110011111001001000012212211222112212211122211111112211121121222122111212212221122222111122111111111111111111111", "positions_angstrom": [[1.57, 4.145, 12.325], [1.697, 8.261, 9.404], [0.545, 3.571, 8.798], [7.391, 2.434, 12.12], [0.152, 4.661, 9.923], [6.13, 1.606, 14.346], [2.023, 2.621, 12.623], [4.433, 6.752, 5.211], [5.133, 9.379, 5.707], [8.044, 0.106, 13.247], [4.836, 5.466, 9.423], [10.144, 6.134, 10.42], [7.614, 8.348, 14.79], [8.955, 9.348, 6.848], [5.218, 8.533, 11.921], [5.259, 4.156, 5.267], [10.376, 7.145, 13.178], [7.924, 8.972, 13.365], [1.443, 7.553, 13.096], [5.808, 1.495, 10.17], [4.862, 4.178, 15.515], [8.358, 6.497, 8.102], [1.198, 0.76, 10.261], [0.91, 2.035, 13.696], [1.956, 1.285, 11.606], [4.256, 7.725, 7.649], [8.764, 6.452, 9.651], [9.962, 6.014, 12.024], [6.817, 6.023, 8.025], [4.559, 9.201, 13.336], [9.46, 8.468, 12.935], [6.822, 8.484, 12.245], [5.881, 10.494, 9.507], [9.848, 2.943, 7.824], [9.446, 10.3, 8.062], [4.432, 7.137, 11.813], [4.066, 5.213, 5.645], [7.566, 1.627, 13.543], [5.896, 3.523, 7.678], [5.955, 1.586, 5.752], [10.474, 4.151, 5.535], [6.244, 3.152, 6.132], [1.408, 8.662, 7.885], [2.59, 8.597, 5.644], [10.284, 9.016, 5.922], [8.441, 7.936, 7.422], [6.21, 4.552, 16.341], [8.339, 1.888, 9.682], [6.064, 0.06, 6.366], [7.864, 3.404, 5.945], [1.165, 8.214, 6.352], [2.559, 4.74, 5.198], [1.379, 4.453, 7.701], [7.457, 10.0, 9.624], [1.224, 2.165, 9.361], [1.242, 4.994, 6.149], [0.971, 6.608, 6.181], [2.724, 6.969, 9.411], [7.071, 2.47, 10.522], [8.843, 0.361, 9.461], [5.073, 9.466, 10.519], [6.872, 3.999, 10.004], [9.262, 3.897, 6.61], [3.867, 6.323, 8.438], [1.949, 9.79, 10.013], [5.434, 0.229, 7.866], [4.122, 8.143, 6.05], [0.481, 7.513, 10.177], [6.134, 4.733, 8.739], [9.126, 5.378, 7.251], [7.634, 10.082, 6.209], [3.843, 5.244, 7.244], [3.649, 10.417, 16.937], [5.55, 7.752, 21.986], [5.548, 10.476, 21.792], [1.374, 4.279, 16.969], [9.049, 7.752, 21.984], [7.301, 5.266, 23.747], [9.266, 7.605, 19.322], [10.111, 3.651, 16.251], [9.052, 10.475, 21.792], [0.299, 2.825, 23.797], [9.049, 3.973, 23.374], [8.646, 2.242, 16.758], [9.101, 0.487, 19.545], [3.798, 5.266, 23.747], [9.047, 2.501, 21.984], [0.557, 9.529, 17.372], [3.798, 8.074, 23.799], [7.299, 2.824, 23.802], [8.691, 4.46, 19.682], [5.356, 7.84, 18.791], [8.914, 5.721, 18.233], [9.051, 9.222, 23.376], [0.3, 8.074, 23.798], [0.3, 0.017, 23.749], [5.052, 0.077, 18.473], [2.239, 5.459, 19.696], [7.338, 5.199, 15.43], [1.995, 0.45, 18.09], [7.457, 6.568, 20.189], [9.628, 0.609, 17.562], [8.629, 2.443, 14.472], [0.298, 5.267, 23.747], [2.05, 3.972, 23.373], [5.539, 5.784, 19.575], [3.74, 1.643, 20.151], [10.38, 9.334, 19.409], [7.299, 0.015, 23.749], [7.14, 1.074, 20.116], [6.853, 3.276, 17.137], [9.051, 5.226, 21.789], [2.498, 8.726, 17.117], [2.05, 10.475, 21.792], [5.55, 5.226, 21.791], [5.55, 2.501, 21.986], [7.853, 9.191, 19.373], [5.55, 3.973, 23.374], [7.299, 6.637, 22.273], [7.244, 0.838, 16.313], [9.791, 7.939, 17.41], [0.325, 6.474, 20.135], [2.05, 2.5, 21.984], [0.316, 1.411, 20.197], [3.8, 2.825, 23.8], [3.799, 1.386, 22.275], [5.948, 9.465, 19.778], [7.3, 8.074, 23.801], [2.048, 5.226, 21.791], [2.05, 9.222, 23.375], [8.897, 2.682, 18.778], [1.092, 3.865, 19.066], [0.298, 6.636, 22.273], [5.55, 9.222, 23.376], [0.298, 1.386, 22.274], [2.049, 7.752, 21.982], [3.799, 0.016, 23.75], [3.754, 6.659, 20.227], [2.627, 2.787, 17.222], [3.533, 2.727, 15.244], [2.064, 4.331, 15.078], [7.298, 1.386, 22.275], [3.799, 6.637, 22.273], [2.012, 2.004, 19.299], [4.482, 8.506, 14.542], [2.246, 5.949, 17.696], [5.554, 2.387, 19.066], [4.954, 1.568, 16.373], [4.027, 7.167, 16.94], [1.407, 10.308, 13.884], [6.78, 4.092, 19.744], [10.298, 3.946, 14.049], [3.509, 2.69, 13.237], [4.021, 7.197, 14.645], [8.541, 6.845, 15.987], [0.293, 9.715, 15.427], [4.756, 9.093, 15.762], [6.142, 1.292, 15.703], [5.677, 5.629, 17.491], [10.073, 6.245, 14.507], [4.006, 4.294, 19.384], [3.048, 6.041, 13.008], [10.138, 0.302, 10.476], [2.834, 0.698, 15.244]]}, "structure_after_r2SCAN": {"cell_angstrom": [10.5, 10.5, 29.0], "elements": "O Si Si O O O Si O O O O Si O Si Si O Si Si O O O Si Si O O O O O O O O O Si O O O Si Si O O O Si O O O O Si O Si O Si O O O O Si O O Si Si O O Si Si O O Si O Si O O O Hf O O Hf O O Hf O O O Hf Hf Hf O O Hf O O Hf O O Hf O O O Hf O O O O O O Hf Hf O O O O O O O O O O O Hf Hf O O O O O O Hf Hf O O Hf O O Hf Hf Hf O O O O Hf O Hf Hf Hf B O Dy O Dy Dy O Dy O O Dy O O B O O O Dy O O", "tags": "11011110011110101111101110110111100101000000001100000110011111001001000012212211222112212211122211111112211121121222122111212212221122222111122111111111111111111111", "positions_angstrom": [[1.612, 4.282, 12.128], [1.687, 8.264, 9.409], [0.545, 3.571, 8.798], [7.478, 2.5, 12.03], [0.102, 4.652, 9.904], [6.358, 1.815, 14.329], [2.159, 2.829, 12.529], [4.433, 6.752, 5.211], [5.133, 9.379, 5.707], [8.031, 0.118, 13.08], [4.823, 5.444, 9.415], [10.127, 6.133, 10.406], [7.78, 8.411, 14.672], [8.955, 9.348, 6.848], [5.235, 8.584, 11.769], [5.259, 4.156, 5.267], [10.546, 7.264, 13.055], [8.006, 8.986, 13.214], [1.602, 7.546, 12.801], [5.832, 1.541, 10.134], [5.371, 4.476, 15.114], [8.358, 6.497, 8.102], [1.212, 0.794, 10.252], [1.241, 2.285, 13.745], [1.992, 1.394, 11.562], [4.256, 7.725, 7.649], [8.739, 6.445, 9.656], [10.004, 6.022, 12.02], [6.817, 6.023, 8.025], [4.48, 9.388, 13.087], [9.508, 8.474, 12.736], [6.812, 8.51, 12.183], [5.908, 10.544, 9.472], [9.848, 2.943, 7.824], [9.446, 10.3, 8.062], [4.461, 7.206, 11.684], [4.066, 5.213, 5.645], [7.717, 1.656, 13.404], [5.896, 3.523, 7.678], [5.955, 1.586, 5.752], [10.474, 4.151, 5.535], [6.244, 3.152, 6.132], [1.408, 8.662, 7.885], [2.59, 8.597, 5.644], [10.284, 9.016, 5.922], [8.441, 7.936, 7.422], [6.827, 4.743, 15.764], [8.347, 1.914, 9.597], [6.064, 0.06, 6.366], [7.864, 3.404, 5.945], [1.165, 8.214, 6.352], [2.559, 4.74, 5.198], [1.379, 4.453, 7.701], [7.471, 10.038, 9.622], [1.242, 2.17, 9.32], [1.242, 4.994, 6.149], [0.971, 6.608, 6.181], [2.715, 6.969, 9.401], [7.104, 2.506, 10.458], [8.861, 0.384, 9.451], [5.062, 9.516, 10.405], [6.912, 4.038, 9.98], [9.262, 3.897, 6.61], [3.867, 6.323, 8.438], [1.94, 9.801, 10.032], [5.434, 0.229, 7.866], [4.122, 8.143, 6.05], [0.443, 7.506, 10.106], [6.134, 4.733, 8.739], [9.126, 5.378, 7.251], [7.634, 10.082, 6.209], [3.843, 5.244, 7.244], [4.169, 10.607, 16.748], [6.15, 8.116, 21.523], [6.149, 10.839, 21.329], [1.666, 4.722, 16.5], [9.649, 8.116, 21.521], [7.901, 5.63, 23.284], [9.833, 7.899, 18.944], [10.459, 3.885, 15.818], [9.652, 10.839, 21.33], [0.899, 3.189, 23.334], [9.65, 4.337, 22.911], [9.156, 2.366, 16.366], [9.678, 0.756, 19.124], [4.399, 5.63, 23.284], [9.648, 2.865, 21.521], [1.101, 9.706, 16.964], [4.399, 8.438, 23.336], [7.899, 3.188, 23.339], [9.351, 4.621, 19.298], [5.995, 8.034, 18.318], [9.619, 5.893, 17.882], [9.651, 9.586, 22.913], [0.9, 8.438, 23.336], [0.9, 0.38, 23.286], [5.548, 0.254, 18.254], [2.757, 5.866, 19.226], [8.026, 5.138, 14.754], [2.482, 0.765, 17.656], [8.051, 6.936, 19.742], [10.169, 0.774, 17.096], [8.923, 2.392, 14.201], [0.898, 5.63, 23.284], [2.65, 4.336, 22.911], [6.171, 6.04, 19.082], [4.267, 2.144, 19.646], [10.957, 9.598, 19.022], [7.899, 0.379, 23.286], [7.766, 1.423, 19.703], [7.406, 3.533, 16.688], [9.651, 5.59, 21.327], [3.055, 8.924, 16.995], [2.65, 10.839, 21.329], [6.15, 5.59, 21.328], [6.15, 2.865, 21.524], [8.425, 9.501, 18.984], [6.15, 4.336, 22.911], [7.899, 7.001, 21.81], [7.541, 1.072, 16.292], [10.218, 8.206, 17.011], [0.976, 6.871, 19.702], [2.65, 2.864, 21.521], [0.883, 1.743, 19.745], [4.4, 3.189, 23.337], [4.399, 1.75, 21.812], [6.527, 9.599, 19.419], [7.9, 8.438, 23.338], [2.649, 5.59, 21.328], [2.65, 9.586, 22.912], [9.48, 2.884, 18.329], [1.579, 4.267, 18.68], [0.899, 7.0, 21.81], [6.15, 9.586, 22.913], [0.898, 1.75, 21.811], [2.649, 8.116, 21.52], [4.4, 0.38, 23.287], [4.356, 6.957, 19.777], [2.866, 3.181, 16.779], [3.947, 3.055, 14.992], [2.623, 4.79, 14.747], [7.899, 1.75, 21.812], [4.399, 7.001, 21.81], [2.522, 2.382, 18.79], [4.67, 8.678, 14.307], [2.631, 6.326, 17.275], [6.178, 2.612, 18.61], [5.321, 2.002, 16.41], [4.538, 7.303, 16.631], [2.224, 10.579, 13.631], [7.421, 4.384, 19.296], [10.185, 4.2, 13.674], [3.717, 2.926, 12.95], [4.298, 7.366, 14.443], [8.745, 6.968, 15.886], [1.002, 9.766, 15.01], [5.096, 9.291, 15.436], [6.466, 1.622, 15.706], [6.646, 6.049, 16.803], [10.374, 6.439, 14.444], [4.689, 4.773, 18.582], [3.174, 6.024, 12.992], [10.148, 0.361, 10.465], [3.478, 1.011, 15.046]]}, "notes_on_the_results": {"known_limit": "Where our DFT code holds a lanthanide's 4f shell in the core, it uses pslibrary's PAW files with an added f projector. That projector was set by agreement with VASP, so a repeat in VASP isn't wholly independent. "}, "run_times": ["melt and quench of 2 cells with the learned potential PET-MAD, 64 runs (164 atoms): 3,274 to 5,510 s each on 4 vCPUs (AMD EPYC).", "r²SCAN relaxation in our DFT code, 128 runs (164 atoms): 138 to 979 s each on 16 vCPUs (AMD EPYC, Intel Xeon).", "HSE06 single point in our DFT code, 4 runs (164 atoms): 504 to 807 s each on 16 vCPUs (AMD EPYC)."]}